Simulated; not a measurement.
{"material": "amorphous SiO₂/largely crystalline HfO₂ with an oxide layer of 50% Hg and 50% La", "family": "dipole layers between amorphous silica and largely crystalline hafnia", "design": {"dopant": "La", "codopant": "Hg", "share": 50}, "added_cations_1e14_per_cm2": {"Hg": 3.63, "La": 3.63}, "method": "Learned potentials made this structure. NEP89 quenched the two films, and PET-MAD relaxed them, and then, with every mass set to 25 u, melted the middle of the stack at 5000 K, held it at 3200 K for 4.5 ps, cooled it to 1400 K in 9 ps and then to 100 K, and relaxed it. r²SCAN at 500 eV (PAW, Γ point, dipole correction) then relaxed it for up to 12 steps, towards 0.12 eV/Å. Atoms tagged 0 stayed where the potentials put them, and those tagged 2 moved as one body. The undoped stacks' and crystalline oxides' values were calculated beforehand in the DFT code, with the same PAW files. A threshold shift is the vacuum step of a blank, which is the same stack with a layer of HfO₂, less this stack's.", "check_against_measurements": "This method missed its check: for six elements, differences between mean shifts were 0.32 V off, where 0.25 was allowed and predicting no change gives 0.44. That supports a large change's direction, and not its size. The other quantities are unchecked. No measured shift was compared for Hg.", "limits": "There is no silicon channel, gate metal or fixed charge, and the layer was put at the interface by hand. The potentials have no explicit long-range electrostatics. PET-MAD's energies favour large dipoles more than r²SCAN's do, so it probably exaggerates differences between layers. The slab's free faces can set its gap. The melt's height is fixed by an assumed volume for each oxide, which the added thickness mostly repeats.", "note": "This is one small glass. Its step scatters from glass to glass by 0.6 to 1.2 V, depending on the layer, so only the mean of many is a prediction. A state's shares are as the DFT code divides it among the atoms, and another division would give other shares.", "zero_of_the_shifts": "The blank only adds HfO₂ to HfO₂, which should shift nothing, yet its vacuum step lies 0.26 ± 0.05 V from that of the stack with no layer, for an unknown cause. So the zero of these shifts is unsure by about that much, and those from the blank were mostly more negative than the measured ones.", "left_out_of_the_mean_because": "the gap was under 0.2 eV", "r2SCAN": {"vacuum_step_hafnia_less_silica_eV": -1.606, "slab_gap_eV": 0.024, "highest_filled_state_shares": {"O": 0.91, "Si": 0.01, "Hf": 0.02, "La": 0.01, "Hg": 0.05}, "lowest_empty_state_shares": {"O": 0.86, "Si": 0.01, "Hf": 0.02, "La": 0.01, "Hg": 0.09}, "threshold_shift_V": 0.211, "largest_force_left_eV_per_angstrom": 0.098, "dopants": {"Hg": {"effective_coordination_number": 1.71, "oxygen_bond_angstrom": 2.088, "share_of_its_oxygens_on_Si": 0.62, "share_of_its_oxygens_on_Hf": 0.25}, "La": {"effective_coordination_number": 4.99, "oxygen_bond_angstrom": 2.412, "share_of_its_oxygens_on_Si": 0.24, "share_of_its_oxygens_on_Hf": 0.65}}, "Si_O_Si_bridges": 41, "oxygens_on_one_Si": 14, "O_O_bonds": 0}, "structure_from_the_learned_potentials": {"cell_angstrom": [10.5, 10.5, 29.0], "elements": "O O Si O Si O O O O O Si Si O O O O O O O Si O O Si O O O O O Si O O O O Si O Si O Si O O Si O O O Si O O O Si O Si Si Si Si Si O O O O O O O O O Si Si Si Si O Si O Si O O O Hf O O O O O O O Hf Hf O O O O O Hf Hf O O O O O O Hf Hf O O Hf O Hf O O Hf Hf O Hf Hf O O Hf O Hf O O Hf O O O O O O Hf O Hf O O Hf O O O Hf O Hf Hf O O Hf Hf O O La O O O Hg O O O La Hg La La O Hg Hg O O", "tags": "111011001000011111000100110010101011101010011011010000000011000001111111212212121112222111212211112111111221122112221222212122221122111211222112111111111111111111", "positions_angstrom": [[1.574, 3.718, 12.067], [10.133, 4.286, 9.153], [2.381, 0.473, 9.228], [2.556, 7.418, 8.505], [0.212, 0.28, 14.492], [7.937, 8.947, 15.263], [2.048, 0.667, 7.678], [3.734, 3.728, 5.744], [1.682, 9.568, 9.591], [0.396, 8.59, 7.46], [4.088, 7.032, 8.155], [5.14, 9.681, 6.626], [4.251, 5.845, 7.067], [7.893, 2.278, 13.736], [4.756, 0.385, 11.896], [10.038, 1.135, 15.763], [0.285, 7.545, 9.922], [1.236, 6.144, 11.802], [7.866, 5.01, 7.356], [4.957, 4.532, 6.429], [5.914, 10.472, 7.827], [8.273, 10.482, 9.084], [1.022, 4.642, 8.318], [4.654, 8.32, 7.365], [7.555, 1.094, 16.216], [6.117, 9.331, 10.018], [7.579, 8.41, 7.656], [7.849, 2.363, 8.095], [8.996, 0.999, 17.01], [9.134, 9.117, 5.584], [1.288, 1.367, 13.947], [1.551, 3.405, 7.406], [7.459, 4.284, 9.7], [1.189, 8.236, 8.809], [9.522, 7.802, 12.118], [0.475, 7.553, 11.56], [3.865, 7.743, 11.663], [7.139, 3.821, 8.175], [3.722, 5.18, 11.421], [9.204, 5.132, 5.212], [2.11, 4.921, 11.178], [6.347, 9.361, 5.55], [3.873, 10.435, 5.953], [2.057, 4.939, 9.52], [2.962, 8.076, 12.98], [7.524, 7.031, 5.469], [6.045, 6.307, 12.005], [1.729, 1.692, 10.011], [2.306, 0.413, 6.094], [3.976, 0.383, 9.483], [7.704, 5.474, 5.807], [7.001, 9.549, 8.65], [0.225, 5.644, 5.6], [2.143, 3.384, 5.864], [7.676, 8.526, 6.031], [5.615, 3.677, 7.646], [6.231, 4.824, 5.4], [2.024, 1.841, 5.361], [4.892, 6.642, 9.498], [8.953, 2.296, 10.457], [0.423, 7.21, 5.144], [0.58, 5.734, 7.194], [1.295, 9.807, 5.429], [1.266, 4.502, 5.036], [0.193, 8.676, 5.869], [4.729, 6.464, 11.124], [8.984, 3.974, 10.29], [7.908, 1.515, 9.498], [9.138, 4.683, 11.698], [5.122, 10.124, 13.287], [6.413, 1.433, 10.18], [5.307, 0.248, 10.379], [9.185, 6.879, 22.13], [7.458, 5.996, 20.328], [7.435, 9.632, 23.903], [5.688, 8.343, 23.524], [1.889, 0.948, 17.889], [2.19, 4.359, 21.94], [3.807, 0.289, 20.309], [3.939, 1.949, 23.962], [4.799, 8.246, 19.525], [6.582, 9.433, 13.042], [1.122, 4.29, 15.358], [9.192, 3.1, 23.528], [0.437, 0.515, 22.429], [5.693, 4.351, 21.943], [0.441, 1.949, 23.957], [0.856, 3.074, 19.832], [0.009, 8.303, 19.87], [4.594, 2.661, 16.293], [9.186, 8.344, 23.522], [9.271, 3.268, 19.752], [3.932, 9.633, 23.898], [7.436, 7.192, 23.95], [7.442, 2.943, 20.356], [0.431, 0.472, 20.34], [2.017, 5.425, 17.885], [7.481, 0.228, 20.364], [7.437, 5.76, 22.424], [5.477, 0.958, 16.667], [9.191, 10.028, 17.697], [3.457, 3.031, 19.843], [5.571, 3.113, 19.864], [0.947, 9.497, 15.137], [7.711, 0.247, 14.222], [3.934, 7.194, 23.95], [3.937, 4.389, 23.895], [2.182, 4.682, 19.64], [9.265, 9.834, 19.769], [0.433, 9.635, 23.894], [3.936, 5.762, 22.424], [7.753, 8.369, 17.163], [5.531, 1.465, 18.692], [7.441, 1.947, 23.964], [3.938, 0.515, 22.436], [0.439, 4.39, 23.891], [2.172, 9.937, 16.672], [5.691, 9.602, 21.945], [2.188, 6.882, 22.126], [5.692, 3.098, 23.53], [2.19, 1.63, 22.141], [9.446, 5.794, 14.52], [5.687, 6.876, 22.133], [1.968, 8.304, 17.625], [2.185, 9.605, 21.94], [9.189, 4.354, 21.94], [2.19, 3.101, 23.526], [5.69, 1.626, 22.148], [5.825, 6.479, 19.238], [5.582, 0.655, 14.474], [9.188, 1.63, 22.144], [7.439, 0.512, 22.437], [0.608, 5.859, 20.337], [7.908, 8.312, 19.358], [5.532, 4.598, 18.703], [2.186, 8.346, 23.519], [4.04, 10.162, 16.46], [2.14, 1.48, 19.73], [0.436, 5.764, 22.418], [7.442, 4.388, 23.898], [9.181, 9.605, 21.943], [5.71, 10.042, 19.622], [9.289, 6.666, 19.436], [0.438, 7.194, 23.946], [9.254, 4.811, 18.687], [7.905, 7.065, 13.305], [3.755, 5.919, 20.287], [9.537, 0.002, 13.438], [9.166, 2.005, 18.217], [2.81, 3.445, 15.943], [9.416, 7.188, 17.481], [3.784, 9.311, 13.696], [2.851, 6.9, 14.11], [10.108, 3.794, 13.603], [1.586, 1.363, 11.956], [0.739, 6.451, 16.09], [2.4, 8.054, 19.848], [6.337, 9.768, 17.739], [6.276, 3.558, 14.008], [4.391, 5.367, 14.049], [1.52, 8.572, 12.366], [6.455, 6.91, 17.443]]}, "structure_after_r2SCAN": {"cell_angstrom": [10.5, 10.5, 29.0], "elements": "O O Si O Si O O O O O Si Si O O O O O O O Si O O Si O O O O O Si O O O O Si O Si O Si O O Si O O O Si O O O Si O Si Si Si Si Si O O O O O O O O O Si Si Si Si O Si O Si O O O Hf O O O O O O O Hf Hf O O O O O Hf Hf O O O O O O Hf Hf O O Hf O Hf O O Hf Hf O Hf Hf O O Hf O Hf O O Hf O O O O O O Hf O Hf O O Hf O O O Hf O Hf Hf O O Hf Hf O O La O O O Hg O O O La Hg La La O Hg Hg O O", "tags": "111011001000011111000100110010101011101010011011010000000011000001111111212212121112222111212211112111111221122112221222212122221122111211222112111111111111111111", "positions_angstrom": [[1.527, 3.592, 12.005], [10.147, 4.304, 9.194], [2.391, 0.45, 9.218], [2.556, 7.418, 8.505], [0.313, 0.062, 14.534], [7.914, 8.57, 15.175], [2.048, 0.667, 7.678], [3.734, 3.728, 5.744], [1.671, 9.565, 9.603], [0.396, 8.59, 7.46], [4.088, 7.032, 8.155], [5.14, 9.681, 6.626], [4.251, 5.845, 7.067], [7.901, 2.007, 13.745], [4.774, 0.308, 11.906], [10.158, 0.849, 15.853], [0.313, 7.509, 9.936], [1.284, 6.028, 11.772], [7.866, 5.01, 7.356], [4.957, 4.532, 6.429], [5.914, 10.472, 7.827], [8.274, 10.478, 9.101], [1.022, 4.642, 8.318], [4.654, 8.32, 7.365], [7.632, 0.704, 16.193], [6.113, 9.313, 10.01], [7.579, 8.41, 7.656], [7.849, 2.363, 8.095], [9.048, 0.564, 17.017], [9.134, 9.117, 5.584], [1.387, 1.155, 13.987], [1.551, 3.405, 7.406], [7.463, 4.291, 9.701], [1.189, 8.236, 8.809], [9.62, 7.651, 12.223], [0.538, 7.454, 11.559], [3.921, 7.574, 11.675], [7.139, 3.821, 8.175], [3.741, 5.009, 11.393], [9.204, 5.132, 5.212], [2.132, 4.806, 11.133], [6.347, 9.361, 5.55], [3.873, 10.435, 5.953], [2.091, 4.897, 9.496], [3.013, 7.915, 12.975], [7.524, 7.031, 5.469], [6.064, 6.084, 11.942], [1.759, 1.655, 10.066], [2.306, 0.413, 6.094], [3.978, 0.37, 9.49], [7.704, 5.474, 5.807], [7.001, 9.549, 8.65], [0.225, 5.644, 5.6], [2.143, 3.384, 5.864], [7.676, 8.526, 6.031], [5.615, 3.677, 7.646], [6.231, 4.824, 5.4], [2.024, 1.841, 5.361], [4.896, 6.577, 9.484], [8.946, 2.297, 10.464], [0.423, 7.21, 5.144], [0.58, 5.734, 7.194], [1.295, 9.807, 5.429], [1.266, 4.502, 5.036], [0.193, 8.676, 5.869], [4.739, 6.298, 11.082], [8.976, 3.967, 10.285], [7.902, 1.509, 9.494], [9.079, 4.639, 11.737], [5.151, 9.969, 13.244], [6.41, 1.424, 10.19], [5.313, 0.226, 10.371], [9.106, 6.444, 22.064], [7.366, 5.57, 20.246], [7.357, 9.196, 23.838], [5.61, 7.908, 23.458], [1.882, 0.364, 17.892], [2.111, 3.924, 21.874], [3.739, -0.139, 20.246], [3.861, 1.514, 23.896], [4.731, 7.865, 19.417], [6.594, 9.255, 12.96], [1.229, 3.982, 15.132], [9.113, 2.665, 23.462], [0.358, 0.08, 22.364], [5.615, 3.916, 21.877], [0.362, 1.514, 23.891], [0.794, 2.632, 19.792], [-0.064, 7.86, 19.771], [4.552, 2.303, 16.358], [9.108, 7.908, 23.456], [9.214, 2.822, 19.791], [3.854, 9.198, 23.832], [7.358, 6.756, 23.884], [7.352, 2.467, 20.343], [0.371, 0.025, 20.284], [1.891, 4.866, 17.754], [7.426, -0.199, 20.298], [7.358, 5.325, 22.358], [5.543, 0.591, 16.64], [9.211, 9.545, 17.602], [3.383, 2.608, 19.774], [5.477, 2.736, 19.827], [1.015, 9.222, 15.1], [7.766, -0.07, 14.182], [3.856, 6.758, 23.884], [3.859, 3.953, 23.83], [2.095, 4.237, 19.566], [9.218, 9.416, 19.696], [0.354, 9.199, 23.828], [3.857, 5.327, 22.358], [7.719, 7.952, 17.077], [5.491, 1.076, 18.66], [7.363, 1.512, 23.899], [3.859, 0.08, 22.37], [0.36, 3.955, 23.825], [2.284, 9.448, 16.624], [5.612, 9.166, 21.879], [2.109, 6.446, 22.06], [5.613, 2.662, 23.464], [2.112, 1.194, 22.076], [9.428, 5.419, 14.527], [5.608, 6.44, 22.068], [2.022, 7.784, 17.518], [2.106, 9.17, 21.874], [9.111, 3.919, 21.874], [2.112, 2.666, 23.46], [5.612, 1.191, 22.083], [5.725, 6.084, 19.163], [5.635, 0.448, 14.469], [9.109, 1.194, 22.078], [7.36, 0.077, 22.371], [0.531, 5.418, 20.253], [7.841, 7.886, 19.284], [5.476, 4.191, 18.63], [2.108, 7.91, 23.453], [4.147, 9.772, 16.417], [2.076, 1.036, 19.696], [0.358, 5.329, 22.352], [7.363, 3.952, 23.832], [9.103, 9.169, 21.878], [5.638, 9.648, 19.588], [9.215, 6.207, 19.368], [0.359, 6.759, 23.88], [9.156, 4.324, 18.672], [7.939, 6.734, 13.185], [3.671, 5.515, 20.184], [9.626, -0.158, 13.482], [9.128, 1.45, 18.335], [2.852, 3.086, 15.775], [9.348, 6.725, 17.413], [3.824, 9.159, 13.679], [2.899, 6.73, 14.095], [9.993, 3.449, 13.534], [1.718, 1.221, 11.997], [0.74, 6.095, 16.039], [2.326, 7.68, 19.832], [6.359, 9.4, 17.701], [6.245, 3.259, 13.974], [4.396, 5.138, 14.018], [1.598, 8.455, 12.348], [6.364, 6.541, 17.37]]}, "run_times": ["melt and quench of 2 cells with the learned potential PET-MAD, 64 runs (162 atoms): 2,483 to 5,645 s each on 4 vCPUs (AMD EPYC, Intel Xeon).", "r²SCAN relaxation, 117 runs (162 atoms): 129 to 1,489 s each on 16 vCPUs (AMD EPYC, Intel Xeon).", "HSE06 single point, 3 runs (162 atoms): 426 to 849 s each on 16 vCPUs (AMD EPYC, Intel Xeon)."]}